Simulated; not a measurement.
{"formula": "TlCu3S2", "space_group": "C2/m", "property": "band gap under pressure", "method": {"name": "r²SCAN, from cells of slightly less and more volume with the shape and atoms relaxed, at 0 K", "program": "dft", "known_error": "In our tests of r²SCAN on nine mostly stiff crystals without moments, the gap's dE/d ln V was on average 1.0 eV from the measured one and its dE/dP 7 meV per GPa, though a soft crystal's error per GPa can be many times that."}, "notes": ["The slopes leave out spin–orbit coupling, which can change them.", "The remaining notes are on the crystal's structure and ground state.", "r²SCAN puts Cu's and Ag's filled d levels too high, so such a compound's gap is typically 0.6 to 1.1 eV too narrow, and can close.", "With spin–orbit coupling a gap in r²SCAN is usually too narrow, so it needn't be nearer the real one than the gap without."], "caution": "Some of these results are doubtful; see the notes after them.", "structure": {"cell": {"a": 14.425, "b": 3.808, "c": 8.417, "beta": 110.99}, "sites": [["Tl", "4i", 0.1393, 0, 0.0504], ["Cu", "4i", 0.0584, 0, 0.4046], ["Cu", "4i", 0.3131, 0, 0.5769], ["Cu", "4i", 0.4115, 0, 0.3625], ["S", "4i", 0.1865, 0, 0.6678], ["S", "4i", 0.4757, 0, 0.7681]], "relaxed_in": "r²SCAN", "starting_structure": "a calculated one from the Materials Project"}, "values": {"gap_slope_with_pressure_meV_per_GPa": 13.3, "gap_slope_with_log_volume_eV": -0.65, "least_direct_gap_slope_with_log_volume_eV": -1.71, "hydrostatic_bulk_modulus_GPa": 49.2}, "ground_state": {"method": "r²SCAN", "program": "dft", "energy_above_hull_meV_per_atom": 9, "band_gap_eV": 0.55, "band_gap_with_spin_orbit_eV": 0.42, "magnetic_order": "none"}, "notes_on_the_results": {"notes": ["With 2% less and more volume (steps of 0.02 in ln V), and the shape and atoms relaxed, the pressure changes by +1.06 and −0.90 GPa, which is a bulk modulus of 49.2 GPa. Each 1% of volume changes a by 0.21%, b by 0.29% and c by 0.50%, and the angles too.", "The r²SCAN gap changes by +17 meV when squeezed and by −10 meV when stretched, so dE/d ln V is −0.65 eV and dE/dP is 13.3 meV per GPa. The two sides differ, so that slope is rough.", "The least direct gap changes by +35 meV when squeezed and by −33 meV when stretched, so its dE/d ln V is −1.71 eV and its dE/dP is 34.6 meV per GPa.", "A slope of under 1 eV in the volume is within the method's error, so even its sign is unsure.", "The remaining notes are on the crystal's structure and ground state.", "Learned potentials relaxed some other structures of this formula and put them higher, and DFT didn't calculate them, so one may still be lower."]}, "run_times": {"this_property": ["r²SCAN relaxation in a fixed cell, 9 runs (12 atoms, 200 k-points): from 11 s (1 step) to 24 s (5 steps) on 16 vCPUs (AMD EPYC), summing to 2.5 min.", "r²SCAN single point with band energies, 3 runs (12 atoms, 108 k-points, bands at 38 k-points): 18 to 19 s each on 4 vCPUs (AMD EPYC), summing to 55 s.", "Together these used 44 vCPU-minutes."]}}